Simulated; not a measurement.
{"formula": "CsLi6IrO6", "space_group": "R-3m", "property": "effective masses", "method": {"name": "r²SCAN without spin–orbit coupling or phonons, as the bare bands' conductivity masses, averaged over each edge's carriers at 300 K", "program": "The DFT code and BoltzTraP2 26.3.1"}, "notes": ["A carrier's mass is the harmonic mean over directions.", "The distance to the next band is the least at one k-point, among the states within 0.1 eV of the edge.", "The masses are averaged over magnetic domains.", "Spin–orbit coupling on its heavy atoms can change the masses markedly.", "The moments are held in their order, which a real crystal may have lost at 300 K. Another order, even of nearly the same energy, can halve or double a heavy mass.", "The remaining notes are on the crystal's structure and ground state.", "The magnetic orders were compared without spin–orbit coupling, which is strong on Ir, and can change which is lowest.", "r²SCAN can choose the wrong magnetic order, or give one to a crystal that really has none."], "caution": "Some of these results are doubtful; see the notes after them.", "values": {"electron_mass_mₑ": 13, "electron_masses_by_direction_mₑ": {"in the ab plane": 11, "along c": 20}, "electron_density_of_states_mass_mₑ": 13, "effective_density_of_conduction_states_at_300_K_per_cm3": 1.2e+21, "distance_to_the_next_conduction_band_of_its_spin_eV": 0.02, "hole_mass_mₑ": 11, "hole_masses_by_direction_mₑ": {"in the ab plane": 9.6, "along c": 14}, "hole_density_of_states_mass_mₑ": 12, "effective_density_of_valence_states_at_300_K_per_cm3": 9.9e+20, "distance_to_the_next_valence_band_of_its_spin_eV": 0.32}, "structure": {"cell": {"a": 8.298, "c": 7.275}, "sites": [["Cs", "3a", 0, 0, 0], ["Li", "18g", 0.3377, 0, 0.5], ["Ir", "3b", 0, 0, 0.5], ["O", "18h", 0.1172, 0.8828, 0.6513]], "relaxed_in": "r²SCAN", "starting_structure": "a calculated one, made by putting other elements into a structure from the Materials Project or the Crystallography Open Database and relaxing it with the learned potential PET-OMat"}, "ground_state": {"method": "r²SCAN", "program": "dft", "energy_above_hull_meV_per_atom": 30, "magnetic_order": "antiferromagnetic", "kind_of_order_is_decided_in_this_method": false}, "notes_on_the_results": {"notes": ["The gap of these bands, 0.37 eV, is well under HSE06's, 1.66, but HSE06 can overstate the gaps of such compounds, so either may be the nearer.", "The real crystal may be a metal, without these band edges.", "The magnetic cell is twice as large as the crystal's primitive cell. That folds the bands, so the next band can be the same one, brought from another wavevector.", "The remaining notes are on the crystal's structure and ground state.", "The magnetic order is undecided, since the lowest states are too close to rank with confidence.", "A distortion to a lower symmetry strains the crystal by up to 1.2% and shifts atoms by up to 0.03 Å, which is averaged out in the structure that is given.", "Without a U, the gap in r²SCAN of a compound with moments on an open d shell can be several times too narrow.", "By the formula's charges, its Ir has four 5d electrons, and in an octahedron spin–orbit coupling usually leaves such an ion with no moment (J = 0). So the real crystal may well have no moments on Ir, and no order of them. In our tests K₂OsBr₆ and Ba₂YIrO₆ kept their moments even with the coupling, though both are really non-magnetic (Warzanowski et al., doi:10.1103/PhysRevB.108.125120, 2023; and Hammerath et al., arXiv:1707.06027, 2017)."], "on_the_method": {"known_error": "We have no test on magnets or on bands as narrow as its electrons' and holes', whose masses depend strongly on the functional, and whose real carriers often hop as small polarons."}}, "run_times": {"this_property": ["r²SCAN single point with band energies, 5 runs (28 atoms, 168 k-points, spin-polarised): from 30 s (bands at 106 k-points) to 62 s (bands at 320 k-points) on 16 vCPUs, summing to 3.6 min.", "BoltzTraP2, band interpolation and Boltzmann transport (28 atoms, 8 bands, 373 irreducible k-points): 5 s on 4 vCPUs (AMD EPYC).", "Together these used 58 vCPU-minutes."]}}